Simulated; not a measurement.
{"formula": "NbV4Ga", "space_group": "Cmmm", "property": "magnetic moments under pressure", "method": {"name": "r²SCAN, from cells of slightly less and more volume with the shape and atoms relaxed, at 0 K", "program": "dft", "known_error": "In our tests of r²SCAN on three strongly magnetic metals, the net moment's fall with pressure was within 12% of the measured one in two of them, but three times too small in YFe₂, and in 29 crystals whose d ln m/d ln V was 1 or more, another meta-GGA found no magnetic order in half, and typically differed by a factor of two in the rest."}, "notes": ["r²SCAN can give V, Cr or Mn moments that are too large, or that the real metal lacks, and may then make it far too soft. In one test, on ten metals in which a third or more of the atoms were of those elements and had at least 1 μB, three bulk moduli were 24 to 43% below the measured ones, and the rest within 18%.", "The remaining notes are on the crystal's structure and ground state.", "r²SCAN can give a metal moments that are too large, or that the real one lacks, and can choose the wrong order."], "caution": "The crystal's structure or ground state is in some doubt; see the notes after the results.", "structure": {"cell": {"a": 4.366, "b": 9.308, "c": 4.322}, "sites": [["Nb", "2a", 0, 0, 0], ["V", "4i", 0, 0.3232, 0], ["V", "4j", 0, 0.1726, 0.5], ["Ga", "2c", 0.5, 0, 0.5]], "relaxed_in": "r²SCAN", "starting_structure": "a calculated one from the Alexandria database"}, "values": {"log_moment_slope_with_log_volume": 6.3, "hydrostatic_bulk_modulus_GPa": 119}, "ground_state": {"method": "r²SCAN", "program": "dft", "energy_above_hull_meV_per_atom": 95, "magnetic_order": "antiferromagnetic", "kind_of_order_is_decided_in_this_method": false}, "notes_on_the_results": {"notes": ["With 2% less and more volume (steps of 0.02 in ln V), and the shape and atoms relaxed, in the same magnetic order, the pressure changes by +2.46 and −2.31 GPa, which is a bulk modulus of 119 GPa. Each 1% of volume changes a by 0.22%, b by 0.48% and c by 0.30%.", "The integral of the spin density's size, which is 0.94 μB per atom, changes by −13.93% when squeezed and by +11.29% when stretched, so d ln m/d ln V is 6.30.", "The remaining notes are on the crystal's structure and ground state.", "The magnetic order is undecided, since the lowest states are too close to rank with confidence."]}, "run_times": {"this_property": ["r²SCAN relaxation in a fixed cell, 8 runs (12 atoms, 504 k-points, spin-polarised): from 41 s (3 steps) to 1.9 min (4 steps) on 16 vCPUs (Intel Xeon), summing to 9.3 min."]}}